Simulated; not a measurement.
{"formula": "Hf2NiRhCu2Al2", "space_group": "P-4m2", "property": "optical response and colour of a metal", "method": {"name": "r²SCAN", "program": "dft", "known_error": "In our tests on 21 metals, its reflectance near 633 nm missed the measured one by 4 percentage points in the median, but by 19 to 28 in copper, TiN and AuAl₂, and in an earlier test by 38 in VN."}, "notes": ["The spectrum is that of independent particles, without local fields or spin–orbit coupling. The free electrons' damping isn't calculated, but taken as 0.1 eV. The transitions between bands are smeared by 0.1 eV, and their lifetimes, which would smooth peaks and dips, are left out.", "A reflectance is a flat surface's at normal incidence, and the colour is that of its mirror reflection in daylight. They and ε are means over polarisations. The film is free-standing and has that mean ε, and the sunlight is AM1.5G. The sphere is far smaller than the wavelength, and a value for a range is a mean over photon energy. The dip is the lowest clear local minimum from 390 to 750 nm, and its place is only rough.", "r²SCAN puts the filled d bands of Cu too high, so any transitions from them begin too low, in a true metal by some tenths of an eV.", "The lowest plasmon is taken as the first energy at which ε₁ rises through zero with an ε₂ under 2, or under 5 if that zero is sharp. The strongest peak of energy loss can lie far higher. Over 8 eV ε₁ often grazes zero, so the plasmon can be many eV wide, and another zero could have counted. Its energy hasn't been tested against measurement."], "values": {"unscreened_plasma_energy_of_free_electrons_eV": 3.85, "least_unscreened_plasma_energy_over_polarisations_eV": 3.77, "polarisation_of_plasmon_and_onset": "none, as they are those of the mean ε", "lowest_plasmon_eV": 16.21, "interband_onset_eV": null, "reflectance_percent": {"450 nm": 42, "550 nm": 38, "633 nm": 45, "650 nm": 48}, "permittivity_at_633_nm": {"ε1": -0.26, "ε2": 12}, "dip_in_reflectance": {"wavelength_nm": 560, "reflectance_percent": 38}, "interband_ε2": {"0.5 eV": 19, "0.75 eV": 30, "1 eV": 41, "1.25 eV": 32, "1.5 eV": 21, "2 eV": 11, "3 eV": 14, "5 eV": 14}, "plasmonic_quality_−ε1/ε2_at_633_nm": 0.02, "colour_CIELAB": {"L*": 69, "a*": 5, "b*": -3, "C*": 6}, "sunlight_absorbed_by_an_opaque_piece_percent": 47, "daylight_through_a_10_nm_film_percent": 37, "width_of_hyperbolic_range_eV": 0.0, "absorption_of_a_small_sphere_in_water_um2_per_um3": {"400 to 700 nm": 15, "700 to 1350 nm": 6.0}, "mean_interband_ε2_from_800_to_2500_nm": 30}, "structure": {"cell": {"a": 4.355, "c": 6.187}, "sites": [["Hf", "2g", 0, 0.5, 0.2415], ["Ni", "1a", 0, 0, 0], ["Rh", "1c", 0.5, 0.5, 0.5], ["Cu", "1b", 0.5, 0.5, 0], ["Cu", "1d", 0, 0, 0.5], ["Al", "2g", 0, 0.5, 0.7521]], "relaxed_in": "r²SCAN", "starting_structure": "a calculated one from the Open Quantum Materials Database"}, "ground_state": {"method": "r²SCAN", "program": "dft", "energy_above_hull_meV_per_atom": 45, "magnetic_order": "none"}, "notes_on_the_results": {"notes": ["The free electrons' plasma energy is 3.85 eV (3.8 across c and 4.0 along c). The mean ε₁ first rises through zero at 0.66 eV, but with an ε₂ of 28 that is too damped to count as a plasmon. The lowest zero that is sharp, or has little loss, is the plasmon at 16.21 eV.", "Up to 8 eV, the mean ε₂ of the transitions between bands has local peaks of 42 at 1.0 eV and 15 at 2.9 eV. It is already over 1 at 0.3 eV, the lowest energy that is looked at, so no onset is given. A clear window, in which it stays under 1 just above the plasmon, is looked for only where the plasmon lies under 5 eV.", "At 633 nm, by axis, ε is 0.54 + 11i across c and −1.9 + 13i along c. Depending on the polarisation, it reflects 43% across c and 50% along c, a contrast of 7 points.", "Between 0.5 and 5 eV, a small sphere of it in water absorbs with its most prominent peak at 2.00 eV, where its cross-section for each volume is 17 μm² per μm³ and ε is −1.2 + 12i for the polarisation that absorbs most. By 5 eV that cross-section has risen further, to 37. The sphere's plasmon needs ε₁ near −3.5 and a small ε₂.", "From 1.94 eV to 2.04 eV, ε₁ is negative for one polarisation and positive for another. But to count as hyperbolic it has to be larger in size than ε₂ in both, and no such range is 0.05 eV wide. Within that stretch it comes nearest at 1.99 eV, where ε is 1.2 + 11i across c and −1.3 + 12i along c."]}, "run_times": {"this_property": ["r²SCAN single point with independent-particle optics (8 atoms, 490 k-points, 245-point k-mesh for the optics, 124 bands, k·p interpolation between the k-points): 79 s on 4 vCPUs (AMD EPYC)."]}}